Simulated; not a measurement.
{"formula": "V6W5Ru", "space_group": "Immm", "property": "optical response and colour of a metal", "method": {"name": "r²SCAN", "program": "dft", "known_error": "In our tests on 21 metals, its reflectance near 633 nm missed the measured one by 4 percentage points in the median, but by 19 to 28 in copper, TiN and AuAl₂, and in an earlier test by 38 in VN."}, "notes": ["The spectrum is that of independent particles, without local fields or spin–orbit coupling. The free electrons' damping isn't calculated, but taken as 0.1 eV. The transitions between bands are smeared by 0.1 eV, and their lifetimes, which would smooth peaks and dips, are left out.", "A reflectance is a flat surface's at normal incidence, and the colour is that of its mirror reflection in daylight. They and ε are means over polarisations. The film is free-standing and has that mean ε, and the sunlight is AM1.5G. The sphere is far smaller than the wavelength, and a value for a range is a mean over photon energy.", "The lowest plasmon is taken as the first energy at which ε₁ rises through zero with an ε₂ under 2, or under 5 if that zero is sharp. The strongest peak of energy loss can lie far higher. Over 8 eV ε₁ often grazes zero, so the plasmon can be many eV wide, and another zero could have counted. Its energy hasn't been tested against measurement."], "structure": {"cell": {"a": 4.319, "b": 6.107, "c": 12.944}, "sites": [["V", "4g", 0, 0.2511, 0], ["V", "8l", 0, 0.2493, 0.3342], ["W", "2b", 0, 0.5, 0.5], ["W", "4i", 0, 0, 0.1663], ["W", "4j", 0.5, 0, 0.3336], ["Ru", "2c", 0.5, 0.5, 0]], "relaxed_in": "r²SCAN", "starting_structure": "a calculated one from the Alexandria database"}, "values": {"unscreened_plasma_energy_of_free_electrons_eV": 6.44, "least_unscreened_plasma_energy_over_polarisations_eV": 6.29, "polarisation_of_plasmon_and_onset": "none, as they are those of the mean ε", "lowest_plasmon_eV": 12.19, "interband_onset_eV": null, "reflectance_percent": {"450 nm": 55, "550 nm": 58, "633 nm": 60, "650 nm": 61}, "permittivity_at_633_nm": {"ε1": -2.0, "ε2": 28}, "interband_ε2": {"0.5 eV": 72, "0.75 eV": 41, "1 eV": 39, "1.25 eV": 35, "1.5 eV": 31, "2 eV": 27, "3 eV": 23, "5 eV": 18}, "plasmonic_quality_−ε1/ε2_at_633_nm": 0.07, "colour_CIELAB": {"L*": 81, "a*": 0, "b*": 3, "C*": 3}, "sunlight_absorbed_by_an_opaque_piece_percent": 35, "daylight_through_a_10_nm_film_percent": 16, "width_of_hyperbolic_range_eV": 0.0, "absorption_of_a_small_sphere_in_water_um2_per_um3": {"400 to 700 nm": 10, "700 to 1350 nm": 4.0}, "mean_interband_ε2_from_800_to_2500_nm": 40}, "ground_state": {"method": "r²SCAN", "program": "dft", "energy_above_hull_meV_per_atom": 18, "magnetic_order": "none"}, "notes_on_the_results": {"notes": ["The free electrons' plasma energy is 6.44 eV (6.3 along a, 6.7 along b and 6.3 along c). The mean ε₁ first rises through zero at 2.44 eV, but with an ε₂ of 24 that is too damped to count as a plasmon. The lowest zero that is sharp, or has little loss, is the plasmon at 12.19 eV.", "The mean ε₂ of the transitions between bands is already over 1 at 0.3 eV, the lowest energy that is looked at, so no onset is given. A clear window, in which it stays under 1 just above the plasmon, is looked for only where the plasmon lies under 5 eV.", "The absorption of a small sphere of it in water has no strong, clear peak between 0.5 and 5 eV, but rises to 28 μm² per μm³ by 5 eV. The sphere's plasmon needs ε₁ near −3.5 and a small ε₂.", "From 3.06 eV to 3.47 eV, ε₁ is negative for one polarisation and positive for another, and that is the widest of several such stretches. But to count as hyperbolic it has to be larger in size than ε₂ in both, and no such range is 0.05 eV wide. Within that stretch it comes nearest at 3.20 eV, where ε is 0.76 + 22i along a, 1.8 + 23i along b and −0.60 + 22i along c."]}, "run_times": {"this_property": ["r²SCAN single point with independent-particle optics (12 atoms, 360 k-points, 180-point k-mesh for the optics, 197 bands, k·p interpolation between the k-points): 3.6 min on 4 vCPUs (AMD EPYC)."]}}